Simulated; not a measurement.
{"formula": "CuScS2", "space_group": "P3m1", "property": "spontaneous polarisation and its reversal", "method": {"name": "r²SCAN, by the Berry phase along a path from a relaxed non-polar structure, at 0 K", "program": "The DFT code, with our own scripts for that structure, the path, the branch and the barrier", "known_error": "No measurement tests this route's polarisation, but those of 22 ferroelectric phases were typically 28% from the measured ones in our tests."}, "notes": ["The polarisation by this route is the change from the reference, a non-polar structure halfway to the reversed crystal, on the one branch that the Berry phase follows over 6 points of a path from there to the crystal, which are interpolated and not relaxed. It is the charge that this route carries, and one that moves other atoms, or turns whole molecules, can give another size or the opposite sign.", "The reference was relaxed with its symmetry held, and is given with its own axes, origin and order of sites.", "The remaining notes are on the crystal's structure and ground state.", "r²SCAN puts Cu's and Ag's filled d levels too high, so such a compound's gap is typically 0.6 to 1.1 eV too narrow, and can close."], "caution": "Some of these results are doubtful; see the notes after them.", "values": {"spontaneous_polarisation_μC_per_cm2": null, "switching_barrier_upper_bound_meV_per_atom": 361, "polar_well_depth_upper_bound_meV_per_atom": 95.5, "ideal_switching_field_upper_bound_MV_per_cm": null, "polarisation_by_this_route_μC_per_cm2": 21.5, "its_components_along_the_axes_μC_per_cm2": {"c": 21.5}, "quanta_between_branches_μC_per_cm2": {"c": 133}, "shifts_along_the_polarisation_Å": {"Cu": 0.71, "Sc": 0.1, "S1": 0.27, "S2": -0.27}, "reference_band_gap_eV": 1.44, "reference_energy_above_the_crystal_meV_per_atom": 95.5, "reference_structure": {"space_group": "R-3m", "cell": {"a": 3.791, "c": 20.954}, "sites": [["Cu", "3a", 0, 0, 0], ["Sc", "3b", 0, 0, 0.5], ["S", "6c", 0, 0, 0.1011]]}}, "structure": {"cell": {"a": 3.734, "c": 5.998}, "sites": [["Cu", "1a", 0, 0, 0], ["Sc", "1b", "1/3", "2/3", 0.3988], ["S", "1a", 0, 0, 0.6232], ["S", "1c", "2/3", "1/3", 0.1401]], "relaxed_in": "r²SCAN", "starting_structure": "a measured one from the Crystallography Open Database"}, "ground_state": {"method": "r²SCAN", "program": "dft", "energy_above_hull_meV_per_atom": 0, "magnetic_order": "none"}, "notes_on_the_results": {"notes": ["The polarisation is given as this route's and not as the crystal's, since a path with a barrier of over 300 meV per atom doesn't show that a field could reverse the crystal.", "The shifts of the crystal's sites run from the reference to the crystal, and are measured from the mean of the S atoms. The largest shift in any direction is 1.29 Å, of Cu.", "The path has a hump, 49% of the way from the crystal to the reference. It may be far smaller or absent on a better path, and another route could be easier. Without the hump, the barrier would be the reference's own height.", "No switching field is given, since that needs a clear barrier, and a polarisation that is sizeable and grows steadily all along the path.", "The path has a gap at every point that was calculated."]}, "run_times": {"this_property": ["r²SCAN relaxation, 2 runs (4 atoms): 20 s (96 k-points, 14 steps) and 36 s (128 k-points, 20 steps) on 4 vCPUs (AMD EPYC).", "r²SCAN relaxation (4 atoms, 500 k-points, 8 steps): 28 s on 16 vCPUs (Intel Xeon).", "r²SCAN single point with band energies, 3 runs (4 atoms, 108 k-points): from 2 s (bands at 37 k-points) to 5 s (bands at 202 k-points) on 4 vCPUs (AMD EPYC), summing to 10 s.", "r²SCAN single point with Berry-phase polarisation, 6 runs (4 atoms, 1,152 k-points): 11 to 29 s each on 4 vCPUs (AMD EPYC), summing to 2.3 min.", "Together these used 21 vCPU-minutes."]}}